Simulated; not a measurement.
{"material": "amorphous Zr₈₃Hf₁₇ oxide", "nominal_atomic_percent": {"Hf": 5.67, "O": 66.67, "Zr": 27.67}, "how_its_cells_were_made": "The learned potential PET-MAD-S 1.6 cooled 6 melts of about 101 atoms (starting temperature 3600 to 4400 K) at 80 to 290 K/ps, with its pressure corrected to DFT's, to 45% of their starting temperature, and then to 300 K in a few ps. VASP, in r²SCAN+rVV10 without spin, then relaxed each glass's atoms and volume at 0 K. Springs kept the hot anions from pairing. So fast a quench leaves more disorder than a real glass has, and the composition may really crystallise or unmix.", "cell": "Number 3 of 6. One cell's values scatter about the glass's.", "atoms_in_the_cell": {"Hf": 5, "O": 66, "Zr": 28}, "structure": {"method": "A learned potential's quench, last relaxed in r²SCAN+rVV10 by our DFT code.", "cubic_cell_side_angstrom": 10.797, "positions_angstrom": {"Hf": [[7.16, 9.56, 3.09], [7.04, 10.49, 0.01], [7.12, 4.88, 2.14], [1.53, 7.92, 8.34], [7.02, 5.77, 8.08]], "O": [[3.11, 3.85, 8.39], [7.24, 1.39, 9.49], [4.77, 10.25, 6.92], [6.85, 3.34, 5.17], [0.34, 4.55, 8.83], [9.0, 3.84, 9.74], [0.24, 6.63, 7.36], [4.78, 2.13, 6.77], [2.49, 1.09, 6.02], [4.35, 3.63, 0.32], [8.7, 3.55, 3.35], [0.72, 9.31, 1.01], [1.08, 5.91, 2.18], [8.96, 5.58, 1.28], [1.72, 8.6, 6.46], [8.7, 0.31, 3.85], [6.31, 9.09, 1.24], [0.69, 0.95, 3.7], [3.12, 7.21, 2.97], [3.13, 8.97, 9.08], [3.49, 9.02, 0.96], [7.89, 0.87, 1.39], [0.0, 9.17, 8.79], [7.84, 10.35, 7.72], [8.3, 6.46, 6.3], [6.09, 3.17, 2.64], [9.89, 5.98, 4.31], [3.39, 6.47, 0.39], [2.62, 3.91, 5.62], [2.75, 1.05, 1.34], [4.51, 1.39, 9.13], [10.54, 0.84, 1.19], [3.43, 9.97, 4.16], [2.73, 3.5, 2.31], [1.08, 2.6, 7.49], [10.49, 4.06, 6.13], [5.35, 6.71, 9.12], [8.61, 6.68, 9.19], [6.82, 7.9, 7.54], [1.72, 6.3, 5.2], [4.25, 2.28, 4.16], [0.76, 6.94, 10.27], [8.93, 8.93, 2.43], [5.27, 0.97, 0.66], [7.49, 9.0, 5.01], [1.98, 0.56, 9.52], [8.75, 9.67, 10.13], [4.44, 5.1, 4.04], [9.85, 1.48, 6.25], [5.85, 4.3, 8.97], [0.65, 8.66, 3.96], [10.65, 3.43, 1.11], [7.38, 3.43, 0.64], [8.17, 4.09, 7.37], [7.23, 5.78, 3.97], [5.76, 8.04, 3.49], [9.99, 1.46, 9.45], [0.74, 3.56, 3.72], [4.51, 7.78, 6.01], [9.67, 8.97, 6.48], [5.62, 9.88, 9.39], [5.83, 5.48, 6.46], [5.9, 0.4, 3.39], [2.81, 6.32, 8.2], [6.83, 0.87, 5.76], [5.94, 6.05, 1.18]], "Zr": [[2.87, 8.23, 4.84], [5.92, 2.78, 10.23], [3.68, 10.65, 10.55], [7.27, 1.92, 3.79], [4.32, 2.29, 2.07], [10.24, 4.87, 2.69], [0.84, 2.23, 5.41], [4.45, 0.52, 5.11], [9.87, 3.07, 8.02], [4.82, 8.39, 8.03], [6.47, 7.24, 5.29], [4.02, 5.26, 9.67], [1.57, 4.9, 7.19], [2.51, 5.08, 3.7], [1.16, 2.15, 2.12], [4.89, 3.88, 5.56], [8.76, 8.63, 8.34], [1.83, 7.53, 1.15], [10.67, 7.42, 5.51], [0.15, 10.6, 10.16], [4.86, 7.62, 1.71], [10.52, 10.0, 2.73], [8.66, 10.64, 5.88], [8.5, 4.67, 5.4], [9.97, 5.58, 10.19], [2.92, 1.86, 7.9], [9.07, 2.28, 0.34], [6.09, 0.69, 7.78]]}}, "density": {"method": "The volume that VASP's r²SCAN+rVV10 gave after the learned potential's quench.", "known_error": "It was 4% from the measured density (root mean square) in 45 oxide glasses and dense films.", "g_per_cm3": 5.94}, "thermal_conductivity": {"method": "Calculated by the harmonic theory of Allen and Feldman, in r²SCAN+rVV10 without spin, by our plane-wave PAW DFT code. That relaxed the cell's atoms again at its volume, to 0.003 eV/Å, and found its force constants by perturbation theory, at 500 eV and Γ. They were interpolated to 4×4×4 wavevectors, with the long-ranged forces of the Born charges. A mode's diffusivity sums its couplings to the others by the heat flux, and we gave that sum's delta function a Gaussian's standard deviation of 1.1 meV, which is four spacings of the lower half of the modes. The modes have Bose–Einstein statistics, and the structure is frozen at every temperature. Anharmonicity, the long free paths of sound waves, any electrons' heat and a film's interfaces are left out.", "known_error": "It usually reads low, and it failed its check on films. For about 55 bulk oxide glasses at room temperature, it gave a median 0.8 of the measured value, and 0.65 to 1.1 for eight in ten. About a quarter of those were measured as diffusivities, which we multiplied by our own heat capacities. For 19 oxide and nitride films the median was 0.8 too, but that range was 0.5 to 1.6, and it predicted the changes between one laboratory's films no better than assuming none. In–Zn and In–Ga–Zn oxides read 0.45 to 0.75, and no oxide of Hf or Zr could be checked. Other temperatures are nearly unchecked, and the cold values can be much lower still, as Si₃N₄'s was at 100 K.", "at_300_k_w_per_m_k": 0.921, "along_x_y_and_z_at_300_k_w_per_m_k": [0.925, 0.904, 0.934], "by_temperature_w_per_m_k": {"100 K": 0.439, "150 K": 0.625, "200 K": 0.76, "250 K": 0.855, "300 K": 0.921, "400 K": 1.0, "500 K": 1.05, "600 K": 1.07}}, "dielectric_response": {"method": "Perturbation theory in r²SCAN+rVV10 by our DFT code, on a shifted 2×2×2 mesh, with the ions' part from the harmonic modes at Γ. One soft mode can dominate that part in a cell.", "known_error": "These weren't themselves checked against measurements. In 356 oxide cells both constants were a median 2% above those of a method in VASP, whose static constant erred by about 25% against measured oxides. That one was 1.6 to 1.8 times too high for five of nine films with much La or Zr, and only 0.4 to 0.6 of the four highest measured constants, those of Nb₂O₅, SrTa₂O₆, LaLuO₃ and a bismuth borate.", "electronic_dielectric_constant": 4.59, "static_dielectric_constant": 21.3, "mean_born_charges_e": {"Hf": 5.08, "O": -2.58, "Zr": 5.17}}, "notes_on_the_results": {"remarks": ["3 of the 6 melts showed Bragg peaks at first, and ended amorphous only when cooled again, faster."]}, "run_times": ["r²SCAN+rVV10 relaxation, perturbation theory with a field and Allen–Feldman sums in our DFT code (99 atoms): 591 s on 16 vCPUs (AMD EPYC)."]}